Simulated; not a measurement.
{"formula": "Ag2TeS", "space_group": "Cm", "property": "band gap", "method": {"name": "HSE06, without phonons or spin–orbit coupling, but for the values that name the coupling", "program": "dft", "known_error": "In our tests on 80 compounds of Cu or Ag, HSE06 missed the measured gap by 0.35 eV on average, and was usually too narrow."}, "notes": ["HSE06's band edges were sought on its k-mesh, at points where the ground state's bands lie at or near their edges, and where its own levels pointed to a narrower gap. So a place that symmetry doesn't fix is usually taken from those bands, and is only rough.", "The change that spin–orbit coupling makes to the gap is from HSE06 made self-consistent with it.", "Coordinates of k are in the reciprocal axes of the conventional cell."], "values": {"band_gap_eV": 0.6, "gap_type": "indirect", "valence_top_at": "near k = (0.17, 0.98, 0.06)", "conduction_bottom_at": "zone-boundary point k = (0, 1, 0.5)", "least_direct_gap_eV": 1.34, "least_direct_gap_at": "near k = (0.43, 0.1, 0.14)", "band_gap_with_spin_orbit_eV": 0.45, "least_direct_gap_with_spin_orbit_eV": 1.29}, "structure": {"cell": {"a": 5.667, "b": 7.648, "c": 4.402, "beta": 102.27}, "sites": [["Ag", "4b", 0, 0.2316, 0], ["Te", "2a", 0.4855, 0, 0.6043], ["S", "2a", 0.0444, 0, 0.3871]], "relaxed_in": "r²SCAN+rVV10", "starting_structure": "a calculated one from the Alexandria database"}, "ground_state": {"method": "r²SCAN+rVV10", "program": "dft", "energy_above_hull_meV_per_atom": 50, "band_gap_eV": 0.17, "band_gap_with_spin_orbit_eV": 0.0, "magnetic_order": "none"}, "run_times": {"this_property": ["HSE06 single point with band energies, 2 runs (4 atoms): 9 s (48 k-points, bands at 4 k-points) and 27 s (180 k-points, bands at 7 k-points) on 16 vCPUs (Intel Xeon).", "HSE06 single point (4 atoms, 180 k-points): 12 s on 16 vCPUs (Intel Xeon).", "HSE06+SOC single point with band energies (4 atoms, 48 k-points, bands at 4 k-points): 42 s on 16 vCPUs (Intel Xeon).", "Together these used 24 vCPU-minutes."]}}